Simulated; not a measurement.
{"formula": "Hg3Se2Cl2", "space_group": "I2_13", "property": "point defect", "of": {"defect": "Se on Hg's site"}, "method": {"name": "HSE06 supercell at one k-point, with the atoms held where r²SCAN+rVV10 left them after a search in PBEsol, and corrected for its size", "program": "VASP 6.6.1, with our DFT code for the band gap and the permittivities, and pydefect 0.10.1 for the correction"}, "notes": ["Charges from +4 to −2 were calculated, in a supercell of 56 atoms whose images lie 12.8 Å apart. There, at one mean-value k-point, away from Γ, VASP relaxed 27 defect structures with PBEsol, and then, with r²SCAN+rVV10, the best at each charge that the defect held. A relaxation stops, often at its first step in the second functional, once it is predicted to gain under 4 meV more in the first or 8 meV in the second, and that gain is counted. One that runs out of steps may have up to 50 meV left. The size correction (after Kumagai and Oba) uses a static permittivity of 14.2.", "Only the nearest neighbours are listed, so longer bonds may be left out.", "The remaining notes are on the crystal's structure and ground state.", "The gap in r²SCAN+rVV10 is typically 20 to 30% too narrow, by our tests."], "caution": "Some of these results are doubtful; see the notes after them.", "structure": {"cell": {"a": 9.058}, "sites": [["Hg", "12b", 0.3084, 0, 0.25], ["Se", "8a", 0.2768, 0.2768, 0.2768], ["Cl", "8a", 0.0189, 0.0189, 0.0189]], "relaxed_in": "r²SCAN+rVV10", "starting_structure": "a measured one from the Crystallography Open Database"}, "values": {"host_band_gap_eV": 2.89, "stable_charges": [2, 1, 0, -2], "transition_levels": [{"charges": "+2/+1", "above_valence_band_eV": 1.11, "below_conduction_band_eV": 1.78}, {"charges": "+1/0", "above_valence_band_eV": 1.2, "below_conduction_band_eV": 1.68}, {"charges": "0/-2", "above_valence_band_eV": 2.13, "below_conduction_band_eV": 0.75}]}, "ground_state": {"method": "r²SCAN+rVV10", "program": "our DFT code", "energy_above_hull_meV_per_atom": 0, "magnetic_order": "none"}, "notes_on_the_results": {"notes": ["VASP then ran HSE06 on five of the defect's structures and on the perfect cell, with the atoms held. Those are the states that were stable in r²SCAN or might become so, and the hybrid hasn't tested any other charge. The valence-band top is the perfect cell's highest level, moved by r²SCAN's step from its k-point to the true top, and the gap of 2.9 eV is HSE06's by our DFT code. These values leave out spin–orbit coupling, which narrows the ground state's gap by 0.02 eV.", "As the Fermi level rises through the gap, the defect's charge goes from +2 to +1, then 0, then −2. (+2/+1) lies 1.11 eV above the valence-band top and 1.78 eV below the conduction-band bottom. (+1/0) lies 1.20 eV above the valence-band top and 1.68 eV below the conduction-band bottom. (0/−2) lies 2.13 eV above the valence-band top and 0.75 eV below the conduction-band bottom. It takes more than one electron at once (negative U), and there the charge −1 lies 0.15 eV higher.", "Counting from the valence-band top, the study from r²SCAN+rVV10's energies, in the same gap, has (+2/+1) at 0.97 eV; (+1/0) at 1.25 eV; (0/−2) at 1.99 eV.", "At a charge of +2, it has 2 Cl at 2.40 Å and 2 Se at 2.46 Å, where Hg had 2 Se at 2.54 Å and 2 Cl at 2.90 Å, and lies 0.9 Å off the site. At a charge of +1, with one unpaired electron and 93% of the atoms' spin on three Se, it has 2 Cl at 2.41 Å and 2 Se at 2.60 to 2.65 Å, where Hg had 2 Se at 2.54 Å and 2 Cl at 2.90 Å, and lies 0.8 Å off the site. At a charge of 0, it has 2 Se at 2.40 to 2.46 Å and 1 Cl at 2.71 Å, where Hg had 2 Se at 2.54 Å and 2 Cl at 2.90 Å (of which 1 Cl is now 3.55 Å away), and lies 1.0 Å off the site, and one Cl atom has moved 0.7 Å away from the defect's site. At a charge of −2, it has 1 Se at 2.32 Å and 1 Hg at 2.49 Å, where Hg had 2 Se at 2.54 Å and 2 Cl at 2.90 Å (of which 1 Se is now 4.44 Å away and 2 Cl are now 3.27 to 4.07 Å away), and lies 1.9 Å off the site, and one Se atom has moved 1.2 Å away from the defect's site.", "The charge +1 is stable by only 0.04 eV, which is within this method's error, so it may not be stable at all. HSE06 often makes so wide a gap too narrow, by a few tenths of an eV or, in the widest, by over 2 eV, so levels may lie further from one edge or both than is given, and one just inside the true gap may be missed."], "on_the_method": {"known_error": "This sort of defect wasn't checked systematically, but donors' levels deeper than 0.1 eV were 0.3 eV from measured ones on average, and anion vacancies' 0.5 eV."}}, "run_times": {"this_property": ["Our DFT code, r²SCAN single point, 2 runs (14 atoms): 10 s (3×3×3 k-mesh) and 23 s (5×5×5 k-mesh) on 4 vCPUs (Intel Xeon).", "Our DFT code, r²SCAN single point with band energies, 2 runs (14 atoms, 3×3×3 k-mesh): 20 s (bands at 9 k-points) and 23 s (bands at 22 k-points) on 4 vCPUs (Intel Xeon).", "Our DFT code, HSE06 single point with band energies (14 atoms, 3×3×3 k-mesh, bands at 1 k-point): 30 s on 16 vCPUs (AMD EPYC).", "Our DFT code, r²SCAN single point with band energies (14 atoms, 4×4×4 k-mesh, bands at 4 k-points): 19 s on 4 vCPUs (Intel Xeon).", "Our DFT code, r²SCAN DFPT Γ-point phonons, permittivity and Born charges with their ground state (14 atoms, 4×4×4 k-mesh, further k-points of its own for the field's response): 45 s on 16 vCPUs (AMD EPYC).", "pydefect, finite-size charge corrections, 29 runs: 2 to 3 s each on 4 vCPUs, summing to 66 s.", "Its runs, timed or not, include those on the perfect crystal, and the semilocal search for the defect's structures."]}}